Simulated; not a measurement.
{"formula": "CsLaCdO3", "space_group": "P2_1/m", "property": "Bader charges", "method": {"name": "r²SCAN, with Bader's analysis of the density", "program": "our DFT code", "known_error": "In our tests on over 100 crystals, our DFT code's and VASP's mean charges of an element differed by 0.01 e in the median, and by about 0.3 e at most, in perchlorates, where our DFT code's match a calculation with all the electrons."}, "notes": ["Sites are numbered by element in the order of the structure's list, and are given only where an element's atoms differ by 0.05 e or more.", "A Bader charge is not an oxidation state: in a salt it's usually smaller, and in an alloy it also counts how the atoms share the space.", "Our own script averages the atoms' charges, and gives any maximum of the density on a bond between two like atoms of a non-metal or metalloid to those atoms.", "The remaining notes are on the crystal's structure and ground state.", "The gap in r²SCAN is typically 20 to 30% too narrow, by our tests."], "structure": {"cell": {"a": 7.291, "b": 3.823, "c": 9.937, "beta": 107.53}, "sites": [["Cs", "2e", 0.157, 0.25, 0.1967], ["La", "2e", 0.3668, 0.25, 0.8444], ["Cd", "2e", 0.8268, 0.25, 0.4456], ["O", "2e", 0.0462, 0.25, 0.6419], ["O", "2e", 0.5673, 0.25, 0.2856], ["O", "2e", 0.6774, 0.25, 0.0115]], "relaxed_in": "r²SCAN", "starting_structure": "a calculated one from the Alexandria database"}, "values": {"mean_charges_e": {"Cs": 0.82, "La": 2.08, "Cd": 1.1, "O": -1.33}, "charges_of_unlike_sites_e": {"O1": -1.29, "O2": -1.31, "O3": -1.4}, "mean_basin_volumes_Å3": {"Cs": 36.2, "La": 19.7, "Cd": 20.8, "O": 17.3}}, "ground_state": {"method": "r²SCAN", "program": "our DFT code", "energy_above_hull_meV_per_atom": 76, "magnetic_order": "none"}, "notes_on_the_results": {"notes": ["The basins leave out 2% of the cell, where the density is under 0.001 electrons per bohr³."]}, "run_times": {"this_property": ["Our DFT code, r²SCAN single point with Bader charges (12 atoms, 140 k-points): 27 s on 4 vCPUs (Intel Xeon)."]}}